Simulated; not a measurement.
{"formula": "Cr2TiTe4", "space_group": "C2/m", "property": "phonon-limited electrical resistivity", "method": {"name": "Harmonic phonons and their coupling to each spin's electrons by linear response in PBEsol, without spin–orbit coupling, and then the Boltzmann equation with the spins held in the ground state's order, whose result our own script scales to the converged plasma energies", "program": "dft", "known_error": "It leaves out magnons and disorder of the spins, and in our tests it gave 0.24 to 0.79 times the measured resistivities of seven magnets that are ordered at 300 K, and Fe's current a polarisation of 21%, against 77% measured in a film (arXiv:2412.20531)."}, "notes": ["The mesh of phonons stands for a supercell 12 Å wide.", "Magnons and disorder of the spins are left out. They add to the resistivity and mix the two spins' currents, the more so the nearer the ordering temperature is, which isn't calculated here.", "A magnet's phonons are interpolated plainly, with no correction from the mesh for the Fermi surface, which can put λ a fifth or more off.", "These numbers are for spins that are held in order, which can itself make directions differ. If the real crystal orders only below 300 K, or not at all, then at 300 K its current isn't polarised, and any disordered moments may scatter more than the phonons do.", "It's in PBEsol since the DFT code's linear response in r²SCAN doesn't take magnets.", "The remaining notes are on the crystal's structure and ground state.", "r²SCAN+rVV10 can give a metal moments that are too large, or that the real one lacks, and can choose the wrong order."], "caution": "Some of these results are doubtful; see the notes after them.", "structure": {"cell": {"a": 14.369, "b": 3.937, "c": 7.021, "beta": 118.48}, "sites": [["Cr", "4i", 0.2595, 0, 0.2762], ["Ti", "2a", 0, 0, 0], ["Te", "4i", 0.1235, 0, 0.4499], ["Te", "4i", 0.3666, 0, 0.0312]], "relaxed_in": "r²SCAN+rVV10", "starting_structure": "a calculated one from the Materials Project"}, "values": {"resistivity_300K_microohm_cm": 100, "principal_resistivity_300K_microohm_cm": [81, 86, 180], "current_weighted_mean_free_path_300K_nm": 2.8, "currents_spin_polarisation_towards_the_majority_percent": 30, "largest_size_of_that_polarisation_along_any_direction_percent": 52, "carriers_by_spin": {"majority": {"plasma_energy_eV": 2.0, "states_at_fermi_level_per_eV_per_atom": 0.36, "electron_phonon_coupling_lambda": 0.5, "transport_electron_phonon_coupling": 0.55}, "minority": {"plasma_energy_eV": 1.6, "states_at_fermi_level_per_eV_per_atom": 0.25, "electron_phonon_coupling_lambda": 0.68, "transport_electron_phonon_coupling": 0.65}}}, "ground_state": {"method": "r²SCAN+rVV10", "program": "dft", "energy_above_hull_meV_per_atom": 0, "magnetic_order": "ferromagnetic"}, "notes_on_the_results": {"notes": ["The ground state is a semimetal, whose bands overlap by under 0.5 eV, so the values depend strongly on where the functional puts the bands' edges. Two such crystals that we compared with measurements got only about a third of their measured resistivities.", "The values aren't for the structure given, but for the one to which it relaxes again in PBEsol without dispersion forces, where its volume is 7.5% smaller and its cell's proportions change by 4%. The moments within its atoms' spheres are 23% smaller than the ground state's, and its net moment is 6.56 μB per formula unit, against the ground state's 8.00.", "The resistivity that is given without an axis is the inverse of the conductivity's mean over directions, any mean free path is a mean too, and each plasma energy a root mean square. The mean free path is so short that a real crystal's resistivity would begin to saturate.", "The current is shared between the spins by Ziman's formula, as if only phonons scattered, and no collision flipped a spin. Its polarisation is then +30% in the mean over directions, and runs from +13% to +52% with the direction.", "Any mean free path isn't scaled to the converged plasma energies, and its convergence wasn't checked. With an eighth of the points on the mesh for the Fermi surface, the resistivity differs by up to 2%. For any spin that carries much of the current, the full mesh's density of states is within 3% of the converged one. The phonons' own mesh wasn't refined. The phonons were calculated directly at none of the wavevectors that would double the primitive cell, so an instability there could be missed.", "The remaining notes are on the crystal's structure and ground state.", "An estimate puts this formula's other structure higher. It rests on a stored DFT result in the DFT code's r²SCAN, shifted by a fit to the scale of the DFT code's r²SCAN+rVV10. Only the shift depends on a structure that a learned potential relaxed."]}, "run_times": {"this_property": ["PBEsol single point (7 atoms, 48 k-points, spin-polarised): 19 s on 4 vCPUs (AMD EPYC).", "PBEsol single point (7 atoms, 540 k-points, spin-polarised): 29 s on 16 vCPUs (AMD EPYC).", "PBEsol relaxation (7 atoms, 240 k-points, spin-polarised, 6 steps): 62 s on 16 vCPUs (AMD EPYC).", "PBEsol DFPT electron–phonon coupling with its ground state and Boltzmann resistivity (7 atoms, 243 k-points, 9-point q-mesh, 4,608-point fine k- and q-mesh, spin-polarised): 41 min on 60 vCPUs (Intel Xeon).", "Together these used 41 vCPU-hours."]}}